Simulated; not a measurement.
{"formula": "LaYBr6", "space_group": "C2/m", "property": "refractive index and optical absorption", "method": {"name": "r²SCAN+rVV10 by independent particles, moved to HSE06's gap, without excitons, local fields, phonons or spin–orbit coupling", "program": "dft", "known_error": "In our tests on 54 crystals with direct gaps over 1.2 eV, it missed the refractive index measured below the gap by 3% on average, while Abbe numbers were about a quarter too high, and absorption near the edge was often only half the measured."}, "notes": ["Local fields would lower the index and the absorption most for light polarised perpendicular to its layers. In our tests on four layered semiconductors, that index less the one within the layers was 0.2 to 0.6 too high, so a large birefringence may be half the real one, and a small one many times too small or of the wrong sign. r²SCAN+rVV10 misplaces the f levels of La, so the transitions from or to them are unreliable.", "The onsets rest on HSE06's gap, which is too narrow in such halides, and leave out excitons, which lower a real edge and so take back part of that error. In our tests on five, that gap lay from 1.5 eV under the measured edge of absorption to 0.3 above it.", "Coordinates of k are in the reciprocal axes of the conventional cell.", "The remaining notes are on the crystal's structure and ground state.", "The gap of a halide in r²SCAN+rVV10 is typically 25 to 35% too narrow, by our tests."], "caution": "Some of these results are doubtful; see the notes after them.", "structure": {"cell": {"a": 7.118, "b": 11.678, "c": 7.094, "beta": 106.62}, "sites": [["La", "2a", 0, 0, 0], ["Y", "2d", 0, 0.5, 0.5], ["Br", "4i", 0.2484, 0, 0.7364], ["Br", "8j", 0.2327, 0.3343, 0.7423]], "relaxed_in": "r²SCAN+rVV10", "starting_structure": "a calculated one from the Alexandria database"}, "values": {"refractive_index_at_long_wavelengths": 1.89, "electronic_permittivity": 3.56, "refractive_index_at_589_nm": 1.94, "refractive_index_at_589_nm_by_polarisation": {"along b": 1.9, "at 21° from c": 1.96, "at 37° from a": 1.96}, "birefringence_at_long_wavelengths": 0.058, "birefringence_at_589_nm": 0.064, "abbe_number": 24, "onset_of_direct_absorption_at_1_per_μm_eV": 4.72, "onset_above_band_gap_eV": 0.22, "onset_of_direct_absorption_at_10_per_μm_eV": 4.95, "direct_absorption_at_589_nm_per_μm": 0, "efficiency_of_an_ideal_solar_cell_0.5_μm_thick_by_direct_absorption_percent": 0.0}, "ground_state": {"method": "r²SCAN+rVV10", "program": "dft", "energy_above_hull_meV_per_atom": 81, "magnetic_order": "none"}, "notes_on_the_results": {"notes": ["Every transition is moved up by 0.69 eV, which makes the least direct gap 4.63 eV, as in HSE06. The band gap in HSE06 is 4.50 eV, and without phonons nothing is absorbed between the two.", "The transition across r²SCAN+rVV10's least direct gap, at the zone-boundary point k = (0, 1, 0), is forbidden or nearly so: its Kane energy 2|p|²/m is under 0.01 eV. The first transition at that point whose mean Kane energy is 1 eV or more lies 0.82 eV higher.", "Some polarisation reaches 1 per μm at 4.65 eV, and at 4.79 eV all of them do, a spread of 0.14 eV. The first polarisation lies along b and the last nearly perpendicular to the ab plane, 90° apart.", "Up to 12 eV, the mean ε₂, smoothed by 0.1 eV, has peaks of 5.0 at 5.8 eV and 5.4 at 8.0 eV.", "Spin–orbit coupling, which is left out, narrows the band gap by 0.09 eV, and may move the onsets by as much."]}, "run_times": {"this_property": ["HSE06 single point with band energies (8 atoms, 3×3×3 k-mesh, bands at 9 k-points): 23 s on 16 vCPUs (Intel Xeon).", "r²SCAN+rVV10 single point with independent-particle optics (8 atoms, 63 k-points, 98 bands, k·p interpolation between the k-points): 1.9 min on 4 vCPUs (Intel Xeon).", "r²SCAN+rVV10 single point with independent-particle optics (8 atoms, 63 k-points, 1 k-point for the optics, 40 empty bands): 34 s on 4 vCPUs (Intel Xeon).", "Together these used 16 vCPU-minutes."]}}